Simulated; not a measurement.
{"formula": "Cs4PbCl6", "space_group": "R-3c", "property": "Bader charges", "method": {"name": "r²SCAN+rVV10, with Bader's analysis of the density", "program": "our DFT code", "known_error": "In our tests on over 100 crystals, our DFT code's and VASP's mean charges of an element differed by 0.01 e in the median, and by about 0.3 e at most, in perchlorates, where our DFT code's match a calculation with all the electrons."}, "notes": ["A Bader charge is not an oxidation state: in a salt it's usually smaller, and in an alloy it also counts how the atoms share the space.", "Our own script averages the atoms' charges, and gives any maximum of the density on a bond between two like atoms of a non-metal or metalloid to those atoms.", "The values leave out spin–orbit coupling.", "The remaining notes are on the crystal's structure and ground state.", "Without spin–orbit coupling, the gap in r²SCAN+rVV10 of a halide of Tl or Pb is typically about 10% too narrow.", "With spin–orbit coupling a gap in r²SCAN+rVV10 is usually too narrow, so it needn't be nearer the real one than the gap without."], "values": {"mean_charges_e": {"Cs": 0.86, "Pb": 1.27, "Cl": -0.79}, "mean_basin_volumes_Å3": {"Cs": 38.2, "Pb": 23.3, "Cl": 35.5}}, "structure": {"cell": {"a": 13.037, "c": 16.576}, "sites": [["Cs", "6a", 0, 0, 0.25], ["Cs", "18e", 0.3738, 0, 0.25], ["Pb", "6b", 0, 0, 0], ["Cl", "36f", 0.0278, 0.1928, 0.3986]], "relaxed_in": "r²SCAN+rVV10", "starting_structure": "a calculated one from the Materials Project"}, "ground_state": {"method": "r²SCAN+rVV10", "program": "our DFT code", "energy_above_hull_meV_per_atom": 0, "magnetic_order": "none"}, "notes_on_the_results": {"notes": ["The basins leave out 4% of the cell, where the density is under 0.001 electrons per bohr³."]}, "run_times": {"this_property": ["Our DFT code, r²SCAN+rVV10 single point with Bader charges (22 atoms, 54 k-points): 18 s on 16 vCPUs (AMD EPYC)."]}}